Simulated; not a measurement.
{"formula": "Na2ZnB6O11", "space_group": "C2/c", "property": "phonon spectrum", "method": {"name": "harmonic phonons by finite displacements in r²SCAN", "program": "The DFT code for the forces and phonopy 4.13 for the interpolation, with our own scripts for the force constants and sums", "known_error": "In our tests of r²SCAN on insulators without moments, the highest optical frequency at Γ, without any longitudinal shift, was typically 1.3% from the measured one (91 crystals) and the entropy at 298 K 1.2% (62), with nine in ten within about 6 and 4%, but one soft polar mode was 30% too low."}, "notes": ["The force constants are from frozen waves at 6 distinct wavevectors, on a superlattice that is at least 12 Å across.", "The LO–TO splitting is from Born charges and ε∞ found by perturbation theory with r²SCAN.", "The optical frequencies at Γ are without the shift of the longitudinal modes.", "The sums over the modes are given whether or not the crystal survives to each temperature, and leave out anharmonicity and thermal expansion.", "An instability between the calculated wavevectors could be missed, as could a weak one to a uniform strain.", "The Debye temperature is that of a Debye spectrum with the same mean frequency, and can lie far from the usual one, which rests on the sound waves.", "The dispersion's lines are in the reciprocal axes of the conventional cell, and run from Γ up to the wave that doubles the primitive cell. A point with * is interpolated, which is least sure for the lowest branches, and can make a real mode imaginary. At ζ = 0 the longitudinal modes have their shift for that direction. Only the lowest and the highest modes are listed, and … stands for the rest.", "Wavevectors q are in the reciprocal axes of the conventional cell.", "The remaining notes are on the crystal's structure and ground state.", "The gap in r²SCAN is typically 20 to 30% too narrow, by our tests."], "structure": {"cell": {"a": 10.679, "b": 7.397, "c": 11.443, "beta": 111.96}, "sites": [["Na", "8f", 0.1441, 0.0874, 0.0352], ["Zn", "4e", 0, 0.3663, 0.25], ["B", "8f", 0.0931, 0.2981, 0.5118], ["B", "8f", 0.1188, 0.2937, 0.7361], ["B", "8f", 0.2356, 0.476, 0.1517], ["O", "4e", 0, 0.6274, 0.25], ["O", "8f", 0.022, 0.2351, 0.3962], ["O", "8f", 0.084, 0.2078, 0.6131], ["O", "8f", 0.1772, 0.4493, 0.5315], ["O", "8f", 0.1863, 0.1711, 0.8413], ["O", "8f", 0.2095, 0.453, 0.7496]], "relaxed_in": "r²SCAN", "starting_structure": "a calculated one from the Materials Project"}, "values": {"has_imaginary_modes": false, "highest_frequency_cm-1": 1544, "optical_frequencies_at_gamma_cm-1": [41, 45, 72, 72, 95, 98, 118, 120, 120, 125, 136, 138, 141, 142, 148, 151, 157, 159, 162, 163, 169, 174, 176, 180, 182, 193, 195, 200, 200, 207, 212, 224, 226, 228, 243, 282, 283, 286, 290, 304, 318, 322, 323, 384, 388, 397, 406, 437, 440, 456, 458, 462, 464, 523, 527, 542, 542, 576, 576, 598, 598, 631, 635, 637, 644, 664, 672, 674, 676, 688, 697, 711, 717, 721, 724, 741, 743, 762, 766, 766, 769, 854, 859, 884, 896, 925, 927, 933, 935, 957, 959, 1002, 1003, 1045, 1063, 1072, 1073, 1085, 1106, 1108, 1112, 1251, 1260, 1263, 1271, 1323, 1339, 1361, 1378, 1401, 1406, 1422, 1422, 1434, 1477, 1484, 1523], "highest_longitudinal_frequency_at_gamma_cm-1": 1543, "frequencies_at_zone_boundary_cm-1": {"q = (0, 0, 1/2)": [23, 23, 39, 39, 60, 60, 103, 103, 115, 115, 122, 122, 129, 129, 133, 133, 143, 143, 156, 156, 158, 158, 160, 160, 172, 172, 180, 180, 197, 197, 197, 197, 209, 209, 225, 225, 244, 244, 284, 284, 293, 293, 308, 308, 324, 324, 393, 393, 395, 395, 438, 438, 456, 456, 464, 464, 525, 525, 540, 540, 582, 582, 593, 593, 631, 631, 644, 644, 667, 667, 676, 676, 694, 694, 714, 714, 722, 722, 744, 744, 764, 764, 770, 770, 859, 859, 889, 889, 925, 925, 936, 936, 958, 958, 1003, 1003, 1065, 1065, 1073, 1073, 1107, 1107, 1112, 1112, 1252, 1252, 1283, 1283, 1352, 1352, 1373, 1373, 1404, 1404, 1426, 1426, 1464, 1464, 1534, 1534], "q = (1/2, 1/2, 1/2)": [43, 55, 59, 78, 85, 98, 99, 105, 106, 119, 122, 125, 126, 129, 135, 137, 139, 149, 151, 154, 155, 162, 163, 172, 173, 177, 180, 184, 193, 194, 200, 202, 205, 217, 229, 232, 234, 245, 291, 293, 293, 294, 302, 311, 329, 331, 388, 390, 397, 398, 427, 431, 456, 458, 463, 464, 530, 533, 536, 537, 575, 579, 593, 596, 634, 638, 645, 646, 667, 671, 678, 678, 689, 693, 697, 712, 717, 722, 732, 734, 757, 761, 765, 766, 870, 873, 899, 905, 924, 926, 946, 948, 979, 986, 1005, 1009, 1038, 1058, 1067, 1074, 1099, 1104, 1114, 1119, 1255, 1261, 1279, 1282, 1335, 1342, 1346, 1352, 1399, 1422, 1427, 1439, 1465, 1477, 1491, 1502], "q = (1/2, 1/2, 0)": [43, 50, 65, 72, 73, 94, 98, 102, 107, 113, 118, 125, 127, 134, 136, 143, 146, 147, 151, 152, 153, 162, 169, 171, 175, 178, 182, 183, 183, 200, 200, 206, 213, 214, 220, 228, 242, 245, 286, 287, 296, 301, 312, 312, 322, 328, 387, 390, 395, 401, 428, 430, 455, 455, 463, 465, 528, 530, 543, 545, 576, 576, 588, 591, 637, 640, 644, 646, 667, 672, 677, 678, 689, 693, 694, 714, 716, 722, 732, 736, 758, 760, 764, 766, 870, 872, 903, 904, 924, 924, 944, 950, 977, 987, 1006, 1010, 1046, 1051, 1064, 1074, 1099, 1105, 1109, 1118, 1257, 1260, 1262, 1304, 1336, 1343, 1345, 1352, 1404, 1408, 1435, 1444, 1463, 1470, 1487, 1506], "q = (1, 0, 0)": [43, 51, 76, 79, 80, 97, 102, 105, 110, 117, 130, 130, 134, 135, 137, 144, 148, 151, 154, 155, 161, 162, 167, 173, 178, 184, 184, 189, 190, 194, 199, 203, 208, 214, 223, 230, 271, 274, 284, 285, 304, 305, 305, 306, 314, 316, 388, 390, 412, 414, 418, 418, 457, 458, 460, 461, 509, 514, 548, 552, 558, 559, 581, 588, 627, 629, 663, 666, 670, 673, 674, 678, 698, 705, 711, 711, 714, 718, 722, 725, 758, 763, 763, 767, 853, 858, 901, 901, 933, 933, 957, 960, 996, 1000, 1001, 1011, 1047, 1049, 1061, 1062, 1103, 1104, 1107, 1112, 1260, 1269, 1291, 1292, 1328, 1339, 1361, 1366, 1389, 1390, 1434, 1435, 1439, 1449, 1502, 1529], "q = (1, 0, 1/2)": [52, 52, 75, 75, 78, 78, 100, 100, 125, 125, 130, 130, 138, 138, 143, 143, 149, 149, 154, 154, 162, 162, 168, 168, 177, 177, 183, 183, 195, 195, 202, 202, 215, 215, 224, 224, 270, 270, 288, 288, 291, 291, 309, 309, 321, 321, 384, 384, 411, 411, 425, 425, 457, 457, 459, 459, 511, 511, 554, 554, 560, 560, 578, 578, 630, 630, 664, 664, 671, 671, 678, 678, 700, 700, 711, 711, 718, 718, 723, 723, 761, 761, 765, 765, 854, 854, 903, 903, 934, 934, 957, 957, 998, 998, 1005, 1005, 1054, 1054, 1060, 1060, 1102, 1102, 1110, 1110, 1266, 1266, 1284, 1284, 1328, 1328, 1366, 1366, 1395, 1395, 1418, 1418, 1459, 1459, 1515, 1515]}, "dispersion_cm-1": {"(ζ, 0, 0)": {"ζ = 0": [0, 0, 0, 45, 52, 72, 72, 95, 98, 118, 120, 121, 125, 138, 141, 142, 148, "…", 1434, 1450, 1484, 1486, 1523], "ζ = 1/2*": [44, 44, 52, 60, 78, 81, 91, 105, 108, 109, 129, 132, 133, 137, 139, "…", 1437, 1450, 1466, 1495, 1525], "ζ = 1": [43, 51, 76, 79, 80, 97, 102, 105, 110, 117, 129, 130, 134, 135, 137, "…", 1435, 1439, 1449, 1502, 1529]}, "(0, ζ, 0)": {"ζ = 0": [0, 0, 0, 41, 45, 72, 72, 95, 98, 118, 120, 121, 128, 136, 141, 142, 148, "…", 1434, 1457, 1477, 1484, 1525], "ζ = 1/2*": [39, 48, 60, 86, 91, 96, 97, 99, 107, 113, 118, 123, 128, 128, 137, "…", 1443, 1463, 1468, 1486, 1507], "ζ = 1": [43, 51, 76, 79, 80, 97, 102, 105, 110, 117, 129, 130, 134, 135, 137, "…", 1435, 1439, 1449, 1502, 1529]}, "(0, 0, ζ)": {"ζ = 0": [0, 0, 0, 41, 45, 72, 72, 95, 98, 118, 120, 121, 125, 136, 138, 141, 142, "…", 1434, 1443, 1484, 1523, 1540], "ζ = 1/4*": [13, 15, 40, 44, 58, 63, 68, 103, 106, 118, 120, 122, 125, 134, 134, "…", 1431, 1451, 1478, 1527, 1538], "ζ = 1/2": [23, 23, 39, 39, 60, 60, 103, 103, 115, 115, 122, 122, 129, 129, 133, 133, 143, 143, 156, 156, 158, 158, 160, 160, 172, 172, 180, 180, 197, 197, "…", 1373, 1373, 1404, 1404, 1426, 1426, 1464, 1464, 1534, 1534]}}, "density_of_states": {"bin_width_cm-1": 100, "percent_of_modes": [6, 20, 9, 6, 6, 7, 9, 8, 2, 6, 5, 3, 3, 4, 5, 1]}, "mean_frequency_cm-1": 608, "mean_frequency_by_element_cm-1": {"Na": 168, "Zn": 174, "B": 906, "O": 564}, "debye_temperature_of_the_mean_frequency_K": 1166, "widest_gap_cm-1": 121, "branch_groups": [{"branches": 46, "range_cm-1": [0, 331], "kinetic_energy_percent": {"O": 53, "Na": 26, "Zn": 12}}, {"branches": 10, "range_cm-1": [383, 465], "kinetic_energy_percent": {"O": 85, "B": 12}}, {"branches": 8, "range_cm-1": [509, 602], "kinetic_energy_percent": {"O": 76, "B": 21}}, {"branches": 20, "range_cm-1": [627, 771], "kinetic_energy_percent": {"O": 56, "B": 43}}, {"branches": 4, "range_cm-1": [844, 912], "kinetic_energy_percent": {"O": 63, "B": 37}}, {"branches": 16, "range_cm-1": [921, 1130], "kinetic_energy_percent": {"O": 53, "B": 47}}, {"branches": 4, "range_cm-1": [1251, 1305], "kinetic_energy_percent": {"B": 66, "O": 34}}, {"branches": 4, "range_cm-1": [1323, 1380], "kinetic_energy_percent": {"B": 71, "O": 29}}, {"branches": 8, "range_cm-1": [1386, 1544], "kinetic_energy_percent": {"B": 72, "O": 28}}], "zero_point_energy_meV_per_atom": 113.0, "vibrational_free_energy_meV_per_atom": {"50 K": 113, "100 K": 111, "200 K": 104, "298 K": 92, "600 K": 26, "1000 K": -109}, "vibrational_entropy_J_per_K_mol_atoms": {"50 K": 1.2, "100 K": 4.1, "200 K": 9.8, "298 K": 14.7, "600 K": 26.7, "1000 K": 37.8}, "isochoric_heat_capacity_J_per_K_mol_atoms": {"50 K": 2.5, "100 K": 6.0, "200 K": 10.6, "298 K": 14.1, "600 K": 20.1, "1000 K": 22.8}, "isochoric_specific_heat_at_298_K_J_per_g_K": 0.799, "mean_on_site_force_constant_N_per_m": {"Na": 42, "Zn": 204, "B": 628, "O": 433}, "rms_displacement_along_one_axis_at_298_K_Å": {"Na": 0.128, "Zn": 0.139, "B": 0.095, "O": 0.112}, "rms_displacement_along_one_axis_at_0_K_Å": {"Na": 0.069, "Zn": 0.052, "B": 0.054, "O": 0.06}, "rms_displacement_by_axis_at_298_K_Å": {"Na": {"a": 0.123, "b": 0.135, "c": 0.126}, "Zn": {"a": 0.199, "b": 0.093, "c": 0.094}, "B": {"a": 0.103, "b": 0.097, "c": 0.085}, "O": {"a": 0.131, "b": 0.114, "c": 0.091}}}, "ground_state": {"method": "r²SCAN", "program": "dft", "energy_above_hull_meV_per_atom": 8, "magnetic_order": "none"}, "notes_on_the_results": {"notes": ["The zone's boundary is listed only where a wave doubles the cell. The softest mode there has 57% of its kinetic energy on O, 19% on B, 13% on Zn and 11% on Na.", "The remaining notes are on the crystal's structure and ground state.", "The crystal's relaxation began in space group Cc with 40 atoms in the primitive cell, and ended within 0.03 Å of the higher symmetry of space group C2/c."]}, "run_times": {"this_property": ["r²SCAN single point, 276 runs: from 10 s (40 atoms, 32 k-points) to 82 s (80 atoms, 16 k-points) on 16 vCPUs, summing to 2.2 h.", "r²SCAN DFPT permittivity and Born charges with their ground state (40 atoms, 30 k-points, further k-points of its own for the field's response): 48 s on 16 vCPUs (Intel Xeon).", "phonopy, phonon spectrum and thermal properties from given force constants (40 atoms): 70 s on 4 vCPUs (Intel Xeon).", "phonopy, phonon density of states from given force constants (40 atoms): 23 s on 4 vCPUs (Intel Xeon).", "phonopy, phonon dispersion from given force constants (40 atoms): 3 s on 4 vCPUs (Intel Xeon).", "Together these used 36 vCPU-hours."]}}